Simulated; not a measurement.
{"formula": "La2RhAgAu", "space_group": "P2_1/m", "property": "plasma frequency and Fermi velocity", "method": {"name": "r²SCAN", "program": "The DFT code and BoltzTraP2 26.3.1", "known_error": "In our tests on 28 metals, its plasma frequencies missed the measured ones by 13% in the median and were mostly too high, most of all in the magnets Fe and FeSn, at 1.7 and 2.6 times the measured."}, "notes": ["BoltzTraP2 interpolated the bands from 1746 irreducible k-points. The sums over the Fermi surface are at 300 K, without spin–orbit coupling. The plasma frequency is Drude's, unscreened. All electrons are taken to have one mean free path λ, which isn't calculated. Correlations that make electrons heavier are left out."], "structure": {"cell": {"a": 7.708, "b": 4.213, "c": 8.126, "beta": 111.47}, "sites": [["La", "2e", 0.0222, 0.25, 0.2158], ["La", "2e", 0.6386, 0.25, 0.3735], ["Rh", "2e", 0.1081, 0.25, 0.6069], ["Ag", "2e", 0.3562, 0.25, 0.9555], ["Au", "2e", 0.6831, 0.25, 0.8081]], "relaxed_in": "r²SCAN", "starting_structure": "a calculated one from the Alexandria database"}, "values": {"plasma_frequency_eV": 2.9, "rms_fermi_velocity_1e5_m_per_s": 3.29, "resistivity_times_mean_free_path_1e-16_ohm_m2": 20.5, "lowest_plasma_frequency_eV": 2.58, "highest_plasma_frequency_eV": 3.1, "resistivity_times_mean_free_path_along_best_axis_1e-16_ohm_m2": 18.6, "resistivity_times_mean_free_path_along_worst_axis_1e-16_ohm_m2": 24.7}, "ground_state": {"method": "r²SCAN", "program": "dft", "energy_above_hull_meV_per_atom": 33, "magnetic_order": "none"}, "notes_on_the_results": {"notes": ["The plasma frequency is 3.10 eV along b, 3.00 at 2° from the normal to the bc plane and 2.58 at 2° from c, with a root mean square of 2.90. On their own k-mesh, these sums have 0.73 states per eV and atom at the Fermi level.", "The resistivity times λ is 18.6 × 10⁻¹⁶ Ω m² along b, 19.1 normal to the bc plane and 24.7 along c, with a harmonic mean of 20.5."]}, "run_times": {"this_property": ["r²SCAN single point with band energies, 8 runs (10 atoms, 180 k-points): from 16 s (bands at 91 k-points) to 44 s (bands at 873 k-points) on 16 vCPUs (AMD EPYC), summing to 4.2 min.", "BoltzTraP2, band interpolation and Boltzmann transport, 4 runs (10 atoms, 5 bands): from 2 s (91 irreducible k-points) to 12 s (1,746 irreducible k-points) on 4 vCPUs (AMD EPYC), summing to 19 s.", "Together these used 69 vCPU-minutes."]}}